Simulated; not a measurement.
{"formula": "LaInO3", "space_group": "P2_1/m", "property": "band gap", "method": {"name": "HSE06, without phonons or spin–orbit coupling, but for the values that name the coupling", "program": "dft", "known_error": "In our tests on 31 oxides and halides of Zn, Cd, Ga, In, Ge, Sn or Sb, HSE06's gap was nearly always narrower than the measured one, by 0.55 eV on average."}, "notes": ["HSE06's band edges were sought on its k-mesh, at points where the ground state's bands lie at or near their edges, and where its own levels pointed to a narrower gap. So a place that symmetry doesn't fix is usually taken from those bands, and is only rough.", "Coordinates of k are in the reciprocal axes of the conventional cell."], "values": {"band_gap_eV": 3.82, "gap_type": "indirect", "valence_top_at": "near k = (0, 0.42, 0)", "conduction_bottom_at": "Γ", "least_direct_gap_eV": 4.21, "least_direct_gap_at": "Γ", "band_gap_with_spin_orbit_eV": 3.82}, "structure": {"cell": {"a": 6.135, "b": 4.114, "c": 6.7, "beta": 105.23}, "sites": [["La", "2e", 0.0231, 0.25, 0.2475], ["In", "2e", 0.4919, 0.25, 0.6941], ["O", "2e", 0.1468, 0.25, 0.6531], ["O", "2e", 0.4504, 0.25, 0.3567], ["O", "2e", 0.8125, 0.25, 0.9005]], "relaxed_in": "r²SCAN", "starting_structure": "a calculated one from the Alexandria database"}, "ground_state": {"method": "r²SCAN", "program": "dft", "energy_above_hull_meV_per_atom": 82, "band_gap_eV": 2.9, "magnetic_order": "none"}, "notes_on_the_results": {"notes": ["Spin–orbit coupling doesn't change the gap in r²SCAN on this structure, and so is taken not to change HSE06's.", "The remaining notes are on the crystal's structure and ground state.", "The crystal lies 82 meV per atom above another structure of this formula, a measured one (COD 2013696) in space group Pnma."]}, "run_times": {"this_property": ["HSE06 single point with band energies (10 atoms, 54 k-points, bands at 9 k-points): 12 s on 16 vCPUs (AMD EPYC).", "r²SCAN+SOC single point with band energies (10 atoms, 54 k-points, with a search for the band edges over many further k-points): 10 s on 16 vCPUs (AMD EPYC).", "Together these used 5.9 vCPU-minutes.", "Of these, the runs added for a study of the band edges with spin–orbit coupling (methods run: r²SCAN+SOC) used 2.7 vCPU-minutes.", "A calculation may also rest on runs that weren't added for it."]}}